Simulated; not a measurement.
{"subject": "Segregation of Cl in place of Si to the coincidence interface of tetragonal MoSi2(110) with TiN(001)", "series": ["Guests in place of Si at the coincidence interface of tetragonal MoSi2(110) with TiN(001), in which the guest changes", "Cl in place of Si at the interfaces of MoSi2 (C11b), in which the other material or the faces that meet changes"], "method": "Plane-wave PAW r²SCAN, at a cutoff of 510 eV, with no spin–orbit coupling, zero-point energy or entropy. The periodic cell has 204 sites and one guest for every 1.06 nm² of the interface, 9.0 Å from its images. Its size is fixed, and its second interface, whose atoms are held, is 13.7 Å away across the MoSi2. The learned potential PET-MAD proposed forms at the interface from 59 starts. r²SCAN relaxed 8 of those forms, mostly the likeliest to be lowest. The perfect crystal, in a cell of 81 sites, was searched likewise. Throughout, the perfect crystal included, the guest replaces one Si atom. It may prefer another sort of site, which isn't compared here. A guest beside a vacancy wasn't tried, and a large one may lie lower there. Nor was it tried on the sites of the TiN or inside that, where it may lie lower. Relaxations ran to 0.015 eV/Å, looser than the program's default, on 4 k-points with a Gaussian smearing of 0.25 eV. Each energy is a single point on 22 k-points, at a smearing of 0.15 eV, with a search for lower electronic states, extrapolated to no smearing. In those the program solves a few k-points and interpolates to the rest, which isn't its default, and the search's trials take a coarser mesh. The other cells' meshes are about as dense. The other methods are such single points on r²SCAN's lowest structures, scaled to their own volume of MoSi2: PBEsol (480 eV, lengths × 0.9978) and RPBE (480 eV, lengths × 1.0101). Neighbours are an element's atoms up to 1.25 times as far as its nearest. A segregation energy is a form's energy less that of the guest's lowest form in the perfect crystal, so a negative one means that the interface binds it. The perfect crystal's lowest form was also relaxed in r²SCAN in a cell of 432 sites. That changes its lowest energy by +0.02 eV in r²SCAN, +0.01 eV in PBEsol and +0.02 eV in RPBE, and the segregation energies count from there. Whether the guest would dissolve or precipitate isn't tested.", "known_errors": "In our tests on 6 cases at interfaces, twice the area moved the lowest segregation energy by 0.04 eV on average (8% of the mean size, and at most 0.11 eV), and the change in the work of separation by 0.07 eV on average (8% of the mean size, and at most 0.18 eV). Harder searches on other potentials found a form over 0.05 eV lower, in the bulk or at the interface, in none of 20 random cases, and on the faces in 4 of 20. None of those tests had a compound wire or SiO2. In MoSi2 and WSi2 a defect's energy can converge slowly with the cell's size. So a weak binding's sign may differ at a lower coverage. ", "lab_check": "Too few measurements could be compared to pass or fail our segregation energies at interfaces. Against the only one, a loosely measured enthalpy at Al's interface with Al₂O₃, r²SCAN bound the guest too weakly, by 57% of the measured size.", "clean_interface": {"method": "r²SCAN", "surface_cells_of_wire_and_partner": [6, 12], "angle_between_their_shortest_lattice_vectors_deg": 1.7, "wire_strain_percent": 0, "partner_principal_strains_percent": [2.7, -3.8], "wire_thickness_A": 13.7, "partner_thickness_A": 9.2, "wire_atoms_in_a_full_layer": 18, "wire_atoms_added_at_the_interface": 0, "wires_outer_layers": [{"atoms": 18, "spacing_from_the_partners_first_layer_A": 2.57}], "pairs_across_the_interface": {"Mo-N": {"shortest_A": 2.45, "within_2.7_A": {"pairs_per_nm2": 3.8, "mean_A": 2.54}}, "Mo-Ti": {"shortest_A": 2.78, "within_3.77_A": {"pairs_per_nm2": 16.9, "mean_A": 3.21}}, "Si-N": {"shortest_A": 2.71}, "Si-Ti": {"shortest_A": 2.65, "within_3.25_A": {"pairs_per_nm2": 18.8, "mean_A": 2.9}}}, "work_of_separation_J_m2": 1.18, "work_of_parting_one_layer_within_the_wire_J_m2": 3.23, "found_by": "learned potentials' searches over translations and the number of the wire's formula units, with the lowest forms relaxed in r²SCAN. The orientation and termination were chosen, and the interface was kept sharp."}, "in_the_perfect_crystal": [{"form": "in place of Si", "r²SCAN": {"site_without_the_guest": {"neighbours": "9 Si at a mean 2.88 Å and 5 Mo at a mean 2.60 Å", "Voronoi_volume_A3": 13.4}, "guest_to_neighbours_A": {"Mo": [2.45, 2.72, 2.72, 2.73, 2.73], "Si": [2.66, 2.66, 2.66, 2.67, 2.79, 3.2, 3.2, 3.2, 3.21]}, "guest_Voronoi_volume_A3": 14.3, "largest_move_of_the_host_A": 0.12, "guest_Bader_charge_e": -0.69}}], "at_the_interface": [{"form": "in place of Si, 1.4 Å from the plane", "such_places_per_nm2": 1.88, "r²SCAN": {"site_without_the_guest": {"neighbours": "4 Mo at a mean 2.55 Å, 5 Si at a mean 2.69 Å, 1 Ti at a mean 2.65 Å and 4 N at a mean 3.44 Å", "Voronoi_volume_A3": 13.7}, "guest_off_that_site_A": 0.53, "guest_to_neighbours_A": {"Ti": [2.37], "Mo": [2.52, 2.53, 2.81, 3.1], "Si": [2.62, 2.75, 2.93, 2.99], "N": [2.96, 2.98, 3.04, 3.32]}, "guest_Voronoi_volume_A3": 15.3, "largest_move_of_the_host_A": 0.26, "guest_Bader_charge_e": -0.71, "segregation_energy_eV": -2.75}}, {"form": "in place of Si, 0.7 Å from the plane", "such_places_per_nm2": 1.88, "r²SCAN": {"site_without_the_guest": {"neighbours": "4 Si at a mean 2.62 Å, 4 Mo at a mean 2.61 Å, 2 Ti at a mean 2.79 Å and 2 N at a mean 3.02 Å", "Voronoi_volume_A3": 13.6}, "guest_off_that_site_A": 1.1, "guest_to_neighbours_A": {"Ti": [2.33], "Mo": [2.46, 2.49], "Si": [2.69, 2.98, 3.0, 3.07, 3.3], "N": [2.71, 2.95, 3.17]}, "guest_Voronoi_volume_A3": 16.4, "largest_move_of_the_host_A": 1.04, "guest_Bader_charge_e": -0.7, "segregation_energy_eV": -2.64}}, {"form": "in place of Si, 1.2 Å from the plane (the roomiest site)", "such_places_per_nm2": 1.88, "r²SCAN": {"site_without_the_guest": {"neighbours": "5 Si at a mean 2.73 Å, 4 Mo at a mean 2.64 Å, 2 Ti at a mean 2.93 Å and 3 N at a mean 3.30 Å", "Voronoi_volume_A3": 14.2}, "guest_off_that_site_A": 0.46, "guest_to_neighbours_A": {"Ti": [2.43], "Mo": [2.57, 2.62, 2.82, 3.18], "Si": [2.66, 2.82, 2.85, 2.98], "N": [2.72, 3.07, 3.21]}, "guest_Voronoi_volume_A3": 15.5, "largest_move_of_the_host_A": 0.21, "guest_Bader_charge_e": -0.7, "segregation_energy_eV": -2.62}}, {"form": "in place of Si, 0.8 Å from the plane", "such_places_per_nm2": 1.88, "r²SCAN": {"site_without_the_guest": {"neighbours": "6 Si at a mean 2.78 Å, 4 Mo at a mean 2.59 Å, 2 Ti at a mean 3.02 Å and 2 N at a mean 3.12 Å", "Voronoi_volume_A3": 14.0}, "guest_off_that_site_A": 0.63, "guest_to_neighbours_A": {"Ti": [2.44, 2.73], "Mo": [2.48, 2.59, 3.03], "N": [2.62, 2.91], "Si": [2.63, 2.76, 2.94, 3.06]}, "guest_Voronoi_volume_A3": 15.1, "largest_move_of_the_host_A": 0.26, "guest_Bader_charge_e": -0.72, "segregation_energy_eV": -2.36}}, {"form": "in place of Si, 1.2 Å from the plane", "such_places_per_nm2": 1.88, "r²SCAN": {"site_without_the_guest": {"neighbours": "4 Si at a mean 2.59 Å, 4 Mo at a mean 2.66 Å, 1 N at a mean 2.71 Å and 3 Ti at a mean 3.23 Å", "Voronoi_volume_A3": 14.2}, "guest_off_that_site_A": 0.54, "guest_to_neighbours_A": {"Mo": [2.47, 2.54], "Si": [2.48, 2.87, 2.95, 3.01], "Ti": [2.48, 3.07], "N": [2.64, 2.97]}, "guest_Voronoi_volume_A3": 15.4, "largest_move_of_the_host_A": 0.28, "guest_Bader_charge_e": -0.72, "segregation_energy_eV": -2.36}}, {"form": "in place of Si, 1.3 Å from the plane", "such_places_per_nm2": 1.88, "r²SCAN": {"site_without_the_guest": {"neighbours": "4 Mo at a mean 2.58 Å, 6 Si at a mean 2.80 Å, 1 N at a mean 2.74 Å and 3 Ti at a mean 3.19 Å", "Voronoi_volume_A3": 13.9}, "guest_off_that_site_A": 0.5, "guest_to_neighbours_A": {"Mo": [2.52, 2.54, 2.78, 3.08], "Ti": [2.57, 3.14], "N": [2.64, 3.15], "Si": [2.64, 2.8, 2.86, 2.91]}, "guest_Voronoi_volume_A3": 15.2, "largest_move_of_the_host_A": 0.33, "guest_Bader_charge_e": -0.71, "segregation_energy_eV": -2.34}}, {"form": "in place of Si, 3.5 Å from the plane (the tightest site)", "such_places_per_nm2": 1.88, "r²SCAN": {"site_without_the_guest": {"neighbours": "5 Mo at a mean 2.59 Å and 8 Si at a mean 2.81 Å", "Voronoi_volume_A3": 13.2}, "guest_to_neighbours_A": {"Mo": [2.4, 2.48, 2.52, 2.8, 2.9], "Si": [2.58, 2.72, 2.76, 2.77, 2.81, 3.12, 3.15, 3.18]}, "guest_Voronoi_volume_A3": 14.0, "largest_move_of_the_host_A": 0.3, "guest_Bader_charge_e": -0.71, "segregation_energy_eV": -0.47}}], "lowest_form": {"segregation_energy_eV": {"r²SCAN": -2.75, "PBEsol": -2.25, "RPBE": -2.34}, "agreement": "The methods agree on the sign. In r²SCAN, PBEsol and RPBE the interface binds the guest. They span 0.50 eV, or 18% of the largest."}, "cohesion": {"method": "The cell is parted between its two materials by 13 Å of vacuum, with a dipole correction, and relaxed. The change in the work of separation is the guest's energy on the faces less that in its lowest form at the interface (Rice and Wang's measure), so a positive one strengthens it and a negative one embrittles it. This is ideal brittle parting, with no plasticity, and it matters only as far as the guest gathers there. r²SCAN relaxed 2 of the potential's forms on the faces. The two materials stay joined at the cell's second interface.", "lab_check": "This sort missed its lab check, of the sign of a guest's effect on adhesion. With the guest in the lowest form that counted on either face, r²SCAN (in some cases r²SCAN+rVV10) had the right sign in 12 of 13 cases where it lowers a measured adhesion, and in 6 of 11 where it raises one (3 of 11 before we found values on oxides' faces unsound, and stopped counting them). With the guest kept on the wire's face those were 9 of 13 and 9 of 11. Most of the measurements are loose, and a bare face can be far more reactive than a real one.", "with_the_guest_on_the_face_of_the_wire": {"form": "1.8 Å beyond the outermost plane of the face of MoSi2, with one Si site left empty 2.2 Å away", "r²SCAN": {"site_without_the_guest": {"neighbours": "4 Si at a mean 2.61 Å and 4 Mo at a mean 2.61 Å"}, "guest_off_that_site_A": 2.24, "guest_to_neighbours_A": {"Si": [2.3], "Mo": [2.68, 3.14]}, "largest_move_of_the_host_A": 0.17, "guest_Bader_charge_e": -0.72, "change_in_work_function_eV": 0.16, "segregation_energy_eV": -5.08}, "change_in_work_of_separation_eV_per_guest": {"r²SCAN": -2.33, "PBEsol": -1.97, "RPBE": -2.41}, "at_this_coverage": {"r²SCAN": {"J_m2": -0.35, "percent_of_the_clean_work": -29.8}}, "agreement": "The methods agree on the sign. In r²SCAN, PBEsol and RPBE it lowers the work of this parting, which isn't the easiest. They span 0.44 eV, or 18% of the largest."}, "with_the_guest_on_the_face_of_the_other_material": {"form": "2.4 Å beyond the outermost plane of the face of TiN, with one Si site left empty on the other face", "r²SCAN": {"site_without_the_guest": {"neighbours": "4 Si at a mean 2.61 Å and 4 Mo at a mean 2.61 Å"}, "guest_to_neighbours_A": {"Ti": [2.34], "N": [3.22, 3.24, 3.29, 3.3]}, "largest_move_of_the_host_A": 0.29, "guest_Bader_charge_e": -0.7, "change_in_work_function_eV": 0.98, "segregation_energy_eV": -5.35}, "change_in_work_of_separation_eV_per_guest": {"r²SCAN": -2.6, "PBEsol": -1.89, "RPBE": -2.63}, "at_this_coverage": {"r²SCAN": {"J_m2": -0.39, "percent_of_the_clean_work": -33.2}}, "agreement": "The methods agree on the sign. In r²SCAN, PBEsol and RPBE it lowers the work of separation of the interface. They span 0.74 eV, or 28% of the largest."}}, "structure": {"about": "The lowest form at the interface, relaxed in r²SCAN, in Å, from the guest outwards. The interface is normal to z.", "cell": [[9.035, 0.0, 0.0], [-2.291, 11.755, 0.0], [0.0, 0.0, 22.87]], "atoms": "Cl 0.00 0.00 0.00; Ti 0.31 0.07 2.35; Mo 0.12 2.45 -0.56; Mo -2.04 -1.46 -0.29; Si -2.23 1.29 -0.46; Si 2.39 1.27 -0.51; Mo 2.38 -1.45 -0.36; Si 0.21 -2.88 -0.52; N -1.47 -1.51 2.08; N -1.17 1.44 2.34; Si -0.99 -0.80 -2.71; N 1.71 -1.42 2.07; Mo 1.33 0.53 -2.75; N 1.85 1.48 2.33; Si -0.98 1.81 -2.67; Si 1.29 -2.04 -2.63; Ti -2.85 -0.01 2.16; Ti -0.10 -3.03 2.04; Ti 0.44 3.01 2.15; Ti 3.30 0.08 1.87; Mo -3.25 0.49 -2.63; Si 1.27 3.13 -2.64; Si -4.32 -0.17 -0.38; N 0.23 -0.02 4.38; Mo -0.99 -3.38 -2.67; Si -2.15 3.85 -0.33; Ti -2.57 2.90 2.18; Si 3.52 -0.77 -2.62; Si 2.39 3.81 -0.31; Si -2.02 -4.10 -0.43; Si -3.21 -2.09 -2.60; Ti -3.07 -3.01 1.87; Si 2.41 -4.06 -0.47; Ti -1.17 1.48 4.37; Ti 3.11 -2.92 2.11; Ti -1.42 -1.51 4.31; Si 3.55 1.84 -2.66; Ti 1.66 -1.47 4.31; Si 0.16 -0.13 -4.94; Ti 1.84 1.47 4.36; N -4.20 1.53 2.24; Si 0.15 5.01 -0.34; Ti 3.41 2.95 2.30; Mo -4.43 2.46 -0.41; N -1.01 4.40 2.36; N -2.78 -0.01 4.32; N 1.45 -4.37 2.29; N 0.04 -2.92 4.31; Si -3.27 3.13 -2.60; N -1.61 -4.43 2.29; N 0.40 2.93 4.33; Mo -0.99 4.44 -2.64; Si 4.61 -2.65 -0.38; N 1.97 4.39 2.31; N 4.64 -1.47 2.30; Mo 0.17 -5.36 -0.52; N 3.25 0.00 4.33; Si -2.13 1.16 -4.91; Mo 0.13 2.48 -4.92; Mo -2.11 -1.44 -4.91; Mo 3.56 -3.38 -2.63; Si 2.39 1.16 -4.90; Si 1.29 -4.72 -2.67; Si 0.15 -2.76 -4.91; Mo 2.42 -1.46 -4.92; N -2.60 2.93 4.33; N -2.99 -2.94 4.30; N 3.05 -2.93 4.29; Ti -4.20 1.45 4.37; Mo 3.52 4.46 -2.63; N 3.42 2.95 4.33; Ti -1.01 4.42 4.33; Si -3.25 -4.70 -2.62; Ti 1.42 -4.39 4.31; Ti -1.54 -4.38 4.33; N -4.01 4.41 2.31; Si 1.28 5.76 -2.57; Ti 0.24 -0.02 6.47; Ti 4.64 -1.47 4.28; Ti 1.96 4.40 4.37; Si -2.11 3.79 -4.89; Si -4.36 -0.14 -4.92; Si 2.40 3.79 -4.89; Ti -2.48 5.78 2.17; N 4.45 -4.50 2.14; Si -2.10 -4.05 -4.91; Si -4.41 5.08 -0.31; N -1.18 1.46 6.53; Si 2.43 -4.04 -4.91; N -1.38 -1.46 6.53; Ti 2.83 -5.84 2.16; N 1.64 -1.47 6.53; N 1.83 1.47 6.51; Mo -4.37 2.47 -4.90; Si 0.12 5.08 -4.88; Mo 4.69 -5.26 -0.32; Ti -2.80 -0.02 6.48; Si -3.26 5.74 -2.63; Ti 0.39 2.96 6.49; Ti 0.03 -2.91 6.53; Ti 3.23 -0.04 6.50; Mo 0.16 -5.35 -4.90; N -0.14 -5.86 4.31; Si -1.00 -0.81 -7.17; Mo 1.28 0.50 -7.17; Si 4.66 -2.75 -4.91; Ti -4.00 4.42 4.37; Si -0.99 1.82 -7.16; Si 1.29 -2.09 -7.16; Ti -2.56 2.96 6.49; Ti 4.47 -4.38 4.35; Ti -2.97 -2.90 6.48; Ti 3.05 -2.91 6.47; N 2.87 -5.85 4.31; Ti 3.43 2.94 6.43; N -4.19 1.47 6.48; Mo -3.25 0.50 -7.18; Si 1.25 3.12 -7.15; N -1.01 4.42 6.49; N -3.16 -5.88 4.32; N 1.45 -4.38 6.51; N -1.56 -4.39 6.49; Mo -0.99 -3.40 -7.16; Si 3.52 -0.80 -7.17; N 2.00 4.43 6.48; N 4.65 -1.47 6.48; Si -3.24 -2.10 -7.17; Si 3.53 1.82 -7.17; Ti -5.43 5.85 2.29; Si -4.40 5.08 -4.89; Si -3.27 3.11 -7.15; Mo -1.00 4.43 -7.14; Mo 4.68 -5.35 -4.89; Si 1.28 -4.72 -7.16; Mo 3.54 -3.40 -7.17; N 0.31 0.04 8.70; Ti -0.12 -5.87 6.48; Ti 0.54 5.88 6.48; N -4.02 4.41 6.49; Ti -1.14 1.44 8.63; Ti 1.90 1.56 8.61; N 0.41 2.95 8.48; N 4.46 -4.40 6.47; Ti -1.52 -1.56 8.77; Ti 1.80 -1.35 8.77; N 3.30 0.04 8.48; Mo 3.52 4.43 -7.15; N -2.80 0.06 8.71; Si -3.24 -4.72 -7.16; N -0.03 -2.96 8.70; Ti -3.15 -5.86 6.43; Si 1.27 5.75 -7.15; N -2.57 2.96 8.52; Si 0.15 -0.12 -9.41; N -3.02 -2.95 8.48; N 3.42 2.97 8.51; Ti -4.23 1.50 8.56; Mo 0.13 2.44 -9.38; N 3.08 -2.97 8.71; Si -3.25 5.74 -7.15; Ti 1.42 -4.35 8.63; Si -2.15 1.15 -9.46; Mo -2.13 -1.47 -9.44; Si 0.14 -2.78 -9.41; Si 2.38 1.17 -9.46; Ti -1.62 -4.47 8.61; Ti 2.02 4.44 8.56; Mo 2.41 -1.44 -9.44; Ti -1.01 4.42 8.83; Ti 4.66 -1.46 8.96; N -0.13 -5.87 8.48; Si -2.15 3.78 -9.37; Si 2.39 3.77 -9.41; Si -4.36 -0.14 -9.47; Ti -4.03 4.40 8.56; Si -2.09 -4.08 -9.46; Si 2.44 -4.05 -9.46; Ti 4.51 -4.42 8.56; Si 0.14 5.08 -9.37; Mo -4.39 2.44 -9.41; N 2.85 -5.87 8.52; Mo 0.15 -5.34 -9.38; Si 4.65 -2.76 -9.47; Mo 1.18 0.51 11.18; Si -0.98 -0.83 11.31; Si -1.03 1.93 11.24; Mo -3.22 0.46 11.10; Si -4.40 5.08 -9.41; Si 1.26 -2.08 11.31; N -5.43 5.87 8.51; Si 1.24 3.15 11.19; Si 3.44 -0.71 11.17; Mo -0.91 -3.42 11.18; Mo 4.68 -5.34 -9.41; Si -3.16 -2.20 11.17; Si 3.53 1.85 11.13; Si -3.29 3.12 11.18; Mo 3.50 -3.37 11.10; Mo -1.01 4.42 -11.43; Si 1.31 -4.84 11.24; Si -3.25 -4.76 11.13; Si 1.28 5.72 11.18; Mo 3.51 4.42 11.34; Si -3.25 5.69 11.19"}, "run_times": ["relaxations with the learned potential PET-MAD, which propose the guest's sites, 3 runs (81 to 204 atoms): 35 to 495 s each on 16 vCPUs (AMD EPYC, Intel Xeon).", "r²SCAN relaxation, 14 runs (81 to 204 atoms): 67 to 3,328 s each on 8 vCPUs (AMD EPYC, Intel Xeon).", "r²SCAN single point, with a search for lower electronic states, in the DFT code, 4 runs (81 atoms): 231 to 413 s each on 8 vCPUs (AMD EPYC).", "PBEsol stresses of the perfect crystal, for its lattice, in the DFT code (3 atoms): 20 s on 16 vCPUs (AMD EPYC).", "PBEsol single point, with a search for lower electronic states, in the DFT code, 4 runs (81 atoms): 127 to 210 s each on 8 vCPUs (AMD EPYC).", "RPBE stresses of the perfect crystal, for its lattice, in the DFT code (3 atoms): 19 s on 16 vCPUs (AMD EPYC).", "RPBE single point, with a search for lower electronic states, in the DFT code, 4 runs (81 atoms): 194 to 352 s each on 8 vCPUs (AMD EPYC, Intel Xeon).", "r²SCAN single point, with a search for lower electronic states, in the DFT code, 8 runs (204 atoms): 867 to 2,854 s each on 16 vCPUs (AMD EPYC, Intel Xeon, Intel Xeon 6975P-C).", "PBEsol single point, with a search for lower electronic states, in the DFT code, 5 runs (204 to 432 atoms): 21 to 47 s each on one H100.", "PBEsol single point, with a search for lower electronic states, in the DFT code, 2 runs (204 atoms): 29 to 38 s each on one H200.", "RPBE single point, with a search for lower electronic states, in the DFT code, 5 runs (204 to 432 atoms): 23 to 48 s each on one H100.", "RPBE single point, with a search for lower electronic states, in the DFT code, 2 runs (204 atoms): 25 to 37 s each on one H200.", "r²SCAN relaxation (204 atoms): 15 s on one H200.", "r²SCAN relaxation, 4 runs (204 to 432 atoms): 19 to 26 s each on one H100.", "r²SCAN single point, with a search for lower electronic states, in the DFT code (204 atoms): 80 s on one H200.", "r²SCAN single point, with a search for lower electronic states, in the DFT code, 4 runs (204 to 432 atoms): 69 to 87 s each on one H100.", "rev-vdW-DF2 stresses of the perfect crystal, for its lattice, in the DFT code (3 atoms): 36 s on 16 vCPUs (Intel Xeon).", "rev-vdW-DF2 single point, with a search for lower electronic states, in the DFT code, 2 runs (81 atoms): 102 to 119 s each on 8 vCPUs (AMD EPYC).", "rev-vdW-DF2 single point, with a search for lower electronic states, in the DFT code, 2 runs (432 atoms): 25 to 34 s each on one H100."]}